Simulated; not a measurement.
{"formula": "Sc2ZrAs3", "space_group": "Pnma", "property": "plasma frequency and Fermi velocity", "method": {"name": "r²SCAN", "program": "The DFT code and BoltzTraP2 26.3.1", "known_error": "In our tests on 28 metals, its plasma frequencies missed the measured ones by 13% in the median and were mostly too high, most of all in the magnets Fe and FeSn, at 1.7 and 2.6 times the measured."}, "notes": ["BoltzTraP2 interpolated the bands from 3738 irreducible k-points. The sums over the Fermi surface are at 300 K, without spin–orbit coupling. The plasma frequency is Drude's, unscreened. All electrons are taken to have one mean free path λ, which isn't calculated. Correlations that make electrons heavier are left out."], "values": {"plasma_frequency_eV": 3.77, "rms_fermi_velocity_1e5_m_per_s": 6.42, "resistivity_times_mean_free_path_1e-16_ohm_m2": 22.9, "lowest_plasma_frequency_eV": 3.52, "highest_plasma_frequency_eV": 4.11, "resistivity_times_mean_free_path_along_best_axis_1e-16_ohm_m2": 19.4, "resistivity_times_mean_free_path_along_worst_axis_1e-16_ohm_m2": 26.1}, "structure": {"cell": {"a": 7.722, "b": 5.462, "c": 11.587}, "sites": [["Sc", "4c", 0.1241, 0.25, 0.2506], ["Sc", "4c", 0.1243, 0.25, 0.583], ["Zr", "4c", 0.1249, 0.25, 0.9159], ["As", "4c", 0.3739, 0.25, 0.4164], ["As", "4c", 0.3748, 0.25, 0.7497], ["As", "4c", 0.3748, 0.25, 0.0838]], "relaxed_in": "r²SCAN", "starting_structure": "a calculated one from the Alexandria database"}, "ground_state": {"method": "r²SCAN", "program": "dft", "energy_above_hull_meV_per_atom": 4, "magnetic_order": "none"}, "notes_on_the_results": {"notes": ["The plasma frequency is 4.11 eV along b, 3.66 along a and 3.52 along c, with a root mean square of 3.77. On their own k-mesh, these sums have 0.27 states per eV and atom at the Fermi level.", "The resistivity times λ is 19.4 × 10⁻¹⁶ Ω m² along b, 24.3 along a and 26.1 along c, with a harmonic mean of 22.9."]}, "run_times": {"this_property": ["r²SCAN single point with band energies, 15 runs (24 atoms, 108 k-points): from 33 s (bands at 36 k-points) to 5.8 min (bands at 934 k-points) on 16 vCPUs, summing to 38 min.", "BoltzTraP2, band interpolation and Boltzmann transport, 5 runs (24 atoms, 8 bands): from 3 s (36 irreducible k-points) to 12 s (1,350 irreducible k-points) on 4 vCPUs (AMD EPYC), summing to 30 s.", "BoltzTraP2, band interpolation and Boltzmann transport (24 atoms, 8 bands, 3,738 irreducible k-points): 75 s on 32 vCPUs (AMD EPYC).", "Together these used 11 vCPU-hours."]}}